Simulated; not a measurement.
{"formula": "Ca6AuN", "space_group": "C2/m", "property": "relaxed structure and formation energy", "method": {"name": "r²SCAN+rVV10", "program": "dft", "known_error": "On layered crystals in our tests, it missed measured formation enthalpies by 0.08 eV per atom and volumes by 1.9% on average. Its competing phases and elements may have used any of our builds. Put on one zero, their energies agreed within 0.13 meV per atom in nine of ten, but about one magnetic run in fifty ended in another state."}, "notes": ["A learned potential took the relaxation's first steps, and DFT finished it. No distortion of lower symmetry was looked for, except any that an order of spins or orbitals brings, so the crystal may be unstable against one.", "The values with spin–orbit coupling rest on a further run, with no atom moved and the spins started along c. All the others leave it out.", "The hull is built from a list of measured and predicted phases of these elements, in the same method. Most of those were relaxed by a learned potential and then loosely by DFT, which in a few left the potential's cell as it was.", "In our tests the cohesive energies of 22 transition metals missed by 0.4 eV per atom on average, and a compound carries its elements' errors in proportion.", "The states at the Fermi level are averaged over about 0.1 eV.", "A label such as Ca1 counts that element's sites, in the structure's order.", "The formation energy is relative to fcc Ca, fcc Au and N₂ molecules.", "Our list of phases has no other structure of this formula, so none was compared."], "caution": "Some of these results are doubtful; see the notes after them.", "structure": {"cell": {"a": 6.884, "b": 11.324, "c": 6.582, "beta": 105.88}, "sites": [["Ca", "4i", 0.2487, 0, 0.6967], ["Ca", "8j", 0.1898, 0.3468, 0.7381], ["Au", "2a", 0, 0, 0], ["N", "2d", 0, 0.5, 0.5]], "relaxed_in": "r²SCAN+rVV10", "before_relaxation": {"source": "a calculated one from the Alexandria database", "space_group": "C2/m", "cell": {"a": 6.955, "b": 11.386, "c": 6.624, "beta": 105.58}, "sites": [["Ca", "4i", 0.2494, 0, 0.697], ["Ca", "8j", 0.1882, 0.3462, 0.7375], ["Au", "2a", 0, 0, 0], ["N", "2d", 0, 0.5, 0.5]]}}, "values": {"formation_energy_eV_per_atom": -0.507, "energy_above_hull_meV_per_atom": 79, "cohesive_energy_eV_per_atom": 3.24, "band_gap_eV": 0.0, "states_at_fermi_level_per_eV_per_atom": 0.63, "unenhanced_sommerfeld_coefficient_mJ_per_K2_per_mol_of_atoms": 1.48, "density_g_per_cm3": 3.04, "volume_Å3_per_atom": 30.85, "magnetic_order": "ferromagnetic", "kind_of_order_is_decided_in_this_method": false, "net_moment_μB_per_formula_unit": 0.52, "formation_energy_with_spin_orbit_eV_per_atom": -0.51, "band_gap_with_spin_orbit_eV": 0.0, "dimensions_of_bonding": 2, "is_polar": false, "nearest_neighbours_Å": {"Ca–N": 2.43, "Ca–Au": 2.92}, "neighbours": {"Ca1": "1 N at 2.43 Å and 1 Au at 2.96 Å (N–Ca–Au 170°)", "Ca2": "1 N at 2.46 Å and 1 Au at 2.92 Å (N–Ca–Au 98°)", "Au": "6 Ca (4 at 2.92 and 2 at 2.96 Å) [octahedron, angles 73 to 107°]", "N": "6 Ca (2 at 2.43 and 4 at 2.46 Å) [NCa₆ octahedron]"}, "shortest_distances_of_other_pairs_Å": {"Ca–Ca": 3.44}, "lowest_mixture_of_other_formulas": [{"formula": "Ca5Au2", "space_group": "C2/c", "share_of_atoms": 0.438, "formation_energy_eV_per_atom": -0.541, "structure_is_from": "the Materials Project"}, {"formula": "Ca2N", "space_group": "R-3m", "share_of_atoms": 0.375, "formation_energy_eV_per_atom": -0.931, "structure_is_from": "the Materials Project"}, {"formula": "Ca", "share_of_atoms": 0.188}], "energy_above_that_mixture_meV_per_atom": 79}, "notes_on_the_results": {"notes": ["The strongest bonds, judged by their lengths, form layers, and the shortest contact between those is Ca–Ca at 3.97 Å.", "The magnetic order is undecided, since no order with opposed spins was tried. DFT often gives a metal weak moments that the real one lacks, so this one's may not be real.", "Its states at the Fermi level have no value with spin–orbit coupling, since the ground state and the further runs with it and without it don't all have the same net moment, which may or may not be the coupling's doing.", "The Ca–Ca contact of 3.97 Å isn't counted as a bond, but is at most 5% longer than the bonds in Ca metal, so the crystal's bonding may well be three-dimensional after all."]}, "run_times": {"relaxation_and_ground_state": ["The learned potential PET-MAD, first guess at the structure, which DFT may not use (8 atoms): 13 s on 4 vCPUs (AMD EPYC).", "r²SCAN+rVV10 single point, 2 runs (8 atoms): 13 s (150 k-points, light settings) and 24 s (36 k-points, spin-polarised) on 4 vCPUs (AMD EPYC).", "r²SCAN+rVV10 single point, 3 runs (8 atoms, spin-polarised): from 14 s (150 k-points, light settings) to 45 s (392 k-points) on 16 vCPUs (AMD EPYC), summing to 78 s.", "r²SCAN+rVV10 relaxation (8 atoms, 180 k-points, spin-polarised, 5 steps): 28 s on 16 vCPUs (AMD EPYC).", "r²SCAN+rVV10 single point with band energies (8 atoms, 392 k-points, bands at 282 k-points, spin-polarised): 63 s on 16 vCPUs (AMD EPYC).", "r²SCAN+rVV10 single point with density of states (8 atoms, 100 k-points, 800-point k-mesh for the density of states, spin-polarised): 22 s on 16 vCPUs (AMD EPYC).", "r²SCAN+rVV10+SOC single point with density of states (8 atoms, 100 k-points, 800-point k-mesh for the density of states): 62 s on 16 vCPUs (AMD EPYC).", "Together these used 71 vCPU-minutes."]}}